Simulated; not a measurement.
{"formula": "CuAlS2", "space_group": "I-42d", "property": "the bulk modulus, at the volume where the RPA's energy is least", "method": {"name": "the RPA on the bulk modulus, starting from the crystal as relaxed in r²SCAN", "program": "VASP 6.6.1; our DFT code", "by_quantity": ["bulk modulus: RPA"], "in_general": "Exact exchange plus correlation in the random-phase approximation (RPA), on r²SCAN's orbitals, at five volumes, without vibrations. The ground state's own method gives the curve's shape. Against measurements listed by Goldzak et al. (2022) and Levämäki et al. (2014), it missed on average by 2% for seven simple insulators, 4% for ten nonmagnetic transition metals and 7% for five soft metals. r²SCAN missed by 3, 8 and 6%. VASP gives the exchange and correlation energies, or our DFT code for a soft metal, and in a check the other repeats them. Our own scripts choose the cells, combine and extrapolate the runs, and fit the curve.", "caveats": ["The correlation of the outer core of aluminium is left out. In our earlier tests, on PBE's orbitals, that left the volume too large by 0.7% in AlP, 1.1% in AlN and 2.5% in AlAs, and the error allows for it.", "The error is judged from the energies' scatter and their changes with the settings, and from the error of the volume, on which a modulus depends steeply. It leaves out the RPA's own error."]}, "notes": ["VASP calculated the energy by the RPA, with exact exchange, on r²SCAN's orbitals, at 15.03, 16.61, 18.36, 20.29 and 22.42 Å³ per atom. The cell's shape changes as it does under a slight pressure in r²SCAN. At each volume, r²SCAN relaxed the atoms.", "The correlation of the outer core of aluminium is left out. In our earlier tests, on PBE's orbitals, that left the volume too large by 0.7% in AlP, 1.1% in AlN and 2.5% in AlAs, and the error allows for it.", "The error is judged from the energies' scatter and their changes with the settings, and from the error of the volume, on which a modulus depends steeply. It leaves out the RPA's own error. The calculations went as far as 27 k-points."], "values": {"bulk_modulus_by_the_RPA_in_GPa": 81}, "structure": {"cell": {"a": 5.294, "c": 10.478}, "sites": [["Cu", "4a", 0, 0, 0], ["Al", "4b", 0, 0, 0.5], ["S", "8d", 0.2568, 0.25, 0.125]], "relaxed_in": "r²SCAN", "starting_structure": "a measured one from the Crystallography Open Database"}, "notes_on_the_results": {"notes": ["Bulk modulus by the RPA: 81 ± 6 GPa, at zero pressure and without vibrations. That is at 18.61 Å³ per atom, where its energy is least.", "From the same cells r²SCAN gives 88 GPa, at its own 18.36 Å³ per atom, and 83 at the RPA's volume.", "At those volumes the RPA's energy lies 259, 65, 0, 28 and 136 meV per atom above the lowest of them, and r²SCAN's figures are 241, 55, 0, 46 and 168.", "r²SCAN's curve is scaled and tilted to fit the RPA's energies, which scatter about it by 1.7 meV per atom. The symmetry is kept, so nothing here tests whether the crystal is stable."], "on_the_method": {"uncertainty_of_the_calculation": {"bulk modulus": "5.4 GPa"}}}, "run_times": {"this_calculation": ["Our DFT code, r²SCAN relaxation in a fixed cell, 7 runs (8 atoms, 245 k-points): from 14 s (1 step) to 57 s (3 steps) on 4 vCPUs, summing to 3.9 min."]}}